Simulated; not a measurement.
{"formula": "MgSbS2Br", "space_group": "C2/m", "property": "band gap", "method": {"name": "HSE06, without phonons or spin–orbit coupling, but for the values that name the coupling", "program": "dft", "known_error": "In our tests on 150 semiconductors to which it gave 1 to 4 eV, HSE06 missed the measured gap by 0.3 eV on average, and was up to about 1 eV too narrow in ionic ones."}, "notes": ["HSE06's band edges were sought on its k-mesh, at points where the ground state's bands lie at or near their edges, and where its own levels pointed to a narrower gap. So a place that symmetry doesn't fix is usually taken from those bands, and is only rough.", "The change that spin–orbit coupling makes to the gap is from HSE06 made self-consistent with it.", "Coordinates of k are in the reciprocal axes of the conventional cell."], "structure": {"cell": {"a": 12.613, "b": 3.835, "c": 9.605, "beta": 91.29}, "sites": [["Mg", "2a", 0, 0, 0], ["Mg", "2c", 0, 0, 0.5], ["Sb", "4i", 0.2926, 0, 0.1909], ["S", "4i", 0.0736, 0, 0.7568], ["S", "4i", 0.3608, 0, 0.9508], ["Br", "4i", 0.3671, 0, 0.5674]], "relaxed_in": "r²SCAN+rVV10", "starting_structure": "a calculated one, made by putting other elements into a structure from the Materials Project or the Crystallography Open Database and relaxing it with the learned potential PET-OMat"}, "values": {"band_gap_eV": 2.63, "gap_type": "indirect", "valence_top_at": "zone-boundary point k = (0, 0, 0.5)", "conduction_bottom_at": "zone-boundary point k = (1, 0, 0)", "least_direct_gap_eV": 2.69, "least_direct_gap_at": "near k = (0.16, 0, 0.48)", "band_gap_with_spin_orbit_eV": 2.58, "least_direct_gap_with_spin_orbit_eV": 2.64}, "ground_state": {"method": "r²SCAN+rVV10", "program": "dft", "energy_above_hull_meV_per_atom": 0, "band_gap_eV": 2.18, "band_gap_with_spin_orbit_eV": 2.13, "magnetic_order": "none"}, "run_times": {"this_property": ["HSE06 single point with band energies, 2 runs (10 atoms): 17 s (48 k-points, bands at 3 k-points) and 18 s (25 k-points, bands at 5 k-points) on 16 vCPUs (AMD EPYC).", "HSE06+SOC single point with band energies (10 atoms, 25 k-points, bands at 5 k-points): 95 s on 16 vCPUs (AMD EPYC).", "Together these used 35 vCPU-minutes."]}}